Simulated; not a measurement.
{"formula": "FrAcF4", "space_group": "P4/mmm", "property": "band gap under pressure", "method": {"name": "r²SCAN, from cells of slightly less and more volume with the shape and atoms relaxed, at 0 K", "program": "dft", "known_error": "In our tests of r²SCAN on nine mostly stiff crystals without moments, the gap's dE/d ln V was on average 1.0 eV from the measured one and its dE/dP 7 meV per GPa, though a soft crystal's error per GPa can be many times that."}, "notes": ["The slopes leave out spin–orbit coupling, which can change them.", "The remaining notes are on the crystal's structure and ground state.", "Nearly all the compounds of Fr from which the hull is built are copies of like elements' compounds, so a missing competing phase is likelier than usual.", "The gap of a halide in r²SCAN is typically 25 to 35% too narrow, by our tests.", "With spin–orbit coupling a gap in r²SCAN is usually too narrow, so it needn't be nearer the real one than the gap without."], "values": {"gap_slope_with_pressure_meV_per_GPa": 53.8, "gap_slope_with_log_volume_eV": -2.7, "least_direct_gap_slope_with_log_volume_eV": -3.8, "hydrostatic_bulk_modulus_GPa": 50.1}, "structure": {"cell": {"a": 4.261, "c": 7.183}, "sites": [["Fr", "1a", 0, 0, 0], ["Ac", "1d", 0.5, 0.5, 0.5], ["F", "4i", 0, 0.5, 0.3095]], "relaxed_in": "r²SCAN", "starting_structure": "a guess, made by putting other elements into another crystal's structure, with its cell estimated from like compounds, by learned potentials and a fit to DFT's volumes"}, "ground_state": {"method": "r²SCAN", "program": "dft", "energy_above_hull_meV_per_atom": 10, "band_gap_eV": 6.21, "band_gap_with_spin_orbit_eV": 6.03, "magnetic_order": "none"}, "notes_on_the_results": {"notes": ["With 2% less and more volume (steps of 0.02 in ln V), and the shape and atoms relaxed, the pressure changes by +1.05 and −0.95 GPa, which is a bulk modulus of 50.1 GPa. Each 1% of volume changes a by 0.30% and c by 0.40%.", "The r²SCAN gap changes by +51 meV when squeezed and by −57 meV when stretched, so dE/d ln V is −2.70 eV and dE/dP is 53.8 meV per GPa.", "The least direct gap changes by +74 meV when squeezed and by −78 meV when stretched, so its dE/d ln V is −3.80 eV and its dE/dP is 75.8 meV per GPa."]}, "run_times": {"this_property": ["r²SCAN relaxation in a fixed cell, 5 runs (6 atoms, 294 k-points): from 19 s (1 step) to 51 s (3 steps) on 4 vCPUs (Intel Xeon), summing to 3.0 min.", "r²SCAN single point with band energies, 3 runs (6 atoms, 64 k-points): from 9 s (bands at 25 k-points) to 12 s (bands at 43 k-points) on 4 vCPUs (Intel Xeon), summing to 31 s.", "Together these used 14 vCPU-minutes."]}}